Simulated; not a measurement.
{"formula": "MgSc4Se5", "space_group": "I4/m", "property": "orbital make-up of the electronic states", "method": {"name": "r²SCAN, with Löwdin's projections of the states", "program": "our DFT code", "known_error": "In our tests on 61 crystals, our DFT code and VASP agreed within 0.05 eV on a centre and 1 point on a share nine times in ten, but another choice of orbitals often changes a share by 10 to 60% of itself, and typically moves a centre by 0.1 eV, or by 0.3 for an early metal's d and 0.7 for a metal's p."}, "notes": ["Our DFT code projects the states on free atoms' orbitals, made orthogonal by Löwdin's method, and our own script averages over energy, so counts and shares are approximate.", "A shell's centre is the mean energy of the middle 80% of its filled states, over all its element's atoms, and its marks are the means around their 10% and 90% points. Its count includes its share of the bonds, so a formally empty shell has one too.", "Energies are from the Fermi level, and states are counted down to −17 eV. A shell may have gaps between its marks, so its centre is a mean and needn't be a level. Weight in a distant band can pull a mark far out, and the centre too.", "Densities of states are of both spins, and are converged to about 5%, except beside narrow peaks and in dips. Those at the Fermi level are averaged over about 0.1 eV, so beside a steep edge they take in its tail.", "The rest of the states lies in shells that aren't named, such as most elements' outer s, or in no orbital, as between the atoms. Most metals' empty p shells aren't projected on, so their neighbours' counts and shares take in part of that weight.", "The d shell of Sc is wide enough to take in part of the neighbours' states, so its weight in the filled states and at the Fermi level can be too high.", "These states are calculated without spin–orbit coupling, which would split Se 4p."], "values": {"filled_shells": {"Sc 3d": {"electrons_per_atom": 2.0, "centre_eV": -3.24, "lower_mark_eV": null, "upper_mark_eV": -0.2}, "Se 4p": {"electrons_per_atom": 4.9, "centre_eV": -5.28, "lower_mark_eV": -6.8, "upper_mark_eV": -4.0}}, "states_at_the_fermi_level_per_eV_per_atom": 0.54, "mean_states_per_eV_per_atom_in_ranges_from_the_fermi_level": {"−1.5 to 0 eV": 0.26, "−0.3 to 0 eV": 0.42, "0 to 0.3 eV": 0.66, "0 to 1.5 eV": 1.26}, "shares_at_the_fermi_level_percent": {"Sc 3d": 85, "Se 4p": 6, "the rest": 9}, "states_at_the_fermi_level_per_eV_per_atom_of_its_element": {"Sc 3d": 1.16, "Se 4p": 0.062}}, "structure": {"cell": {"a": 8.646, "c": 5.458}, "sites": [["Mg", "2a", 0, 0, 0], ["Sc", "8h", 0.1961, 0.3998, 0], ["Se", "2b", 0, 0, 0.5], ["Se", "8h", 0.098, 0.706, 0]], "relaxed_in": "r²SCAN", "starting_structure": "a calculated one from the Alexandria database"}, "ground_state": {"method": "r²SCAN", "program": "our DFT code", "energy_above_hull_meV_per_atom": 64, "magnetic_order": "none"}, "notes_on_the_results": {"notes": ["Part of Sc 3d lies far down, among the s bands, which pull its lower mark down to −9.2 eV, so that isn't given as a value.", "Within 1.5 eV of the Fermi level the density of states, per eV and atom and averaged over about 0.1 eV, is highest (2.34) at the upper end of that range. Within 1.5 eV of the Fermi level it is lowest (0.057) at the lower end of that range."]}, "run_times": {"this_property": ["Our DFT code, r²SCAN single point with density of states (10 atoms, 8×8×8 k-mesh, 14×14×14 k-mesh for the density of states): 34 s on 16 vCPUs (AMD EPYC)."]}}